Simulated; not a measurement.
{"formula": "SrFeCmHfO6", "space_group": "F-43m", "property": "band gap", "method": {"name": "HSE06, without phonons or spin–orbit coupling, but for the values that name the coupling", "program": "dft", "known_error": "We have no test on such magnets, and in our tests on four magnetic dioxides of actinides HSE06 missed the measured gap by 0.3 eV on average."}, "notes": ["Whether the gap is direct is judged in the zone of the magnetic cell, which is twice as large as the crystal's primitive cell and folds its bands.", "Excitations within a partly filled d shell can absorb light far below this gap.", "That is with the moments along c, and is only an estimate, since a magnet's band edges may be other states in the two methods.", "The remaining notes are on the crystal's structure and ground state.", "Nearly all the compounds of Cm from which the hull is built are copies of like elements' compounds, so a missing competing phase is likelier than usual.", "r²SCAN+U can choose the wrong magnetic order, or give one to a crystal that really has none."], "structure": {"cell": {"a": 8.01}, "sites": [["Sr", "4a", 0, 0, 0], ["Fe", "4c", 0.25, 0.25, 0.25], ["Cm", "4b", 0.5, 0.5, 0.5], ["Hf", "4d", 0.75, 0.75, 0.75], ["O", "24g", 0.0037, 0.25, 0.25]], "relaxed_in": "r²SCAN+U (U = 2.5 eV on Fe)", "starting_structure": "a guess, made by putting other elements into another crystal's structure, with its cell estimated from like compounds, by learned potentials and a fit to DFT's volumes"}, "values": {"band_gap_eV": 3.73, "gap_type": "indirect, but nearly direct", "least_direct_gap_eV": 3.74, "band_gap_with_spin_orbit_eV": 3.46, "sizes_of_the_largest_moments_within_atomic_spheres_μB": {"Cm": 6.8, "Fe": 4.03}}, "ground_state": {"method": "r²SCAN+U", "program": "dft", "energy_above_hull_meV_per_atom": 177, "band_gap_eV": 2.41, "band_gap_with_spin_orbit_eV": 2.14, "magnetic_order": "antiferromagnetic"}, "notes_on_the_results": {"notes": ["The gap with spin–orbit coupling is HSE06's, less the 0.27 eV that the coupling takes from the gap in r²SCAN+U on this structure."]}, "run_times": {"this_property": ["HSE06 single point with band energies (20 atoms, 32 k-points, bands at 2 k-points, spin-polarised): 4.0 min on 16 vCPUs (Intel Xeon)."]}}